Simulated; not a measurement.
{"formula": "Ba2Hf7O16", "space_group": "R-3", "property": "Bader charges", "method": {"name": "r²SCAN, with Bader's analysis of the density", "program": "our DFT code", "known_error": "In our tests on over 100 crystals, our DFT code's and VASP's mean charges of an element differed by 0.01 e in the median, and by about 0.3 e at most, in perchlorates, where our DFT code's match a calculation with all the electrons."}, "notes": ["A Bader charge is not an oxidation state: in a salt it's usually smaller, and in an alloy it also counts how the atoms share the space.", "Our own script averages the atoms' charges, and gives any maximum of the density on a bond between two like atoms of a non-metal or metalloid to those atoms.", "The values leave out spin–orbit coupling.", "The remaining notes are on the crystal's structure and ground state.", "The gap in r²SCAN is typically 20 to 30% too narrow, by our tests."], "values": {"mean_charges_e": {"Ba": 1.56, "Hf": 2.72, "O": -1.39}, "mean_basin_volumes_Å3": {"Ba": 21.7, "Hf": 10.0, "O": 13.1}}, "structure": {"cell": {"a": 6.437, "c": 27.028}, "sites": [["Ba", "6c", 0, 0, 0.3339], ["Hf", "3a", 0, 0, 0], ["Hf", "18f", 0.0028, 0.3672, 0.8835], ["O", "6c", 0, 0, 0.2337], ["O", "6c", 0, 0, 0.4328], ["O", "18f", 0.0053, 0.2677, 0.9549], ["O", "18f", 0.0126, 0.285, 0.1373]], "relaxed_in": "r²SCAN", "starting_structure": "a calculated one from the Materials Project"}, "ground_state": {"method": "r²SCAN", "program": "our DFT code", "energy_above_hull_meV_per_atom": 46, "magnetic_order": "none"}, "run_times": {"this_property": ["Our DFT code, r²SCAN single point with Bader charges (25 atoms, 196 k-points): 16 s on 16 vCPUs (AMD EPYC)."]}}